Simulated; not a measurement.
{"formula": "Y3GaAl3", "space_group": "Imm2", "property": "Bader charges", "method": {"name": "r²SCAN, with Bader's analysis of the density", "program": "our DFT code", "known_error": "In our tests on over 100 crystals, our DFT code's and VASP's mean charges of an element differed by 0.01 e in the median, and by about 0.3 e at most, in perchlorates, where our DFT code's match a calculation with all the electrons."}, "notes": ["Sites are numbered by element in the order of the structure's list, and are given only where an element's atoms differ by 0.05 e or more.", "A Bader charge is not an oxidation state: in a salt it's usually smaller, and in an alloy it also counts how the atoms share the space.", "Our own script averages the atoms' charges, and gives any maximum of the density on a bond between two like atoms of a non-metal or metalloid to those atoms.", "Electrons between the atoms, as in an electride, count as an atom's unless the density has a maximum there.", "The remaining notes are on the crystal's structure and ground state.", "r²SCAN can give a metal moments that are too large, or that the real one lacks, and can choose the wrong order."], "caution": "The crystal's structure or ground state is in some doubt; see the notes after the results.", "values": {"mean_charges_e": {"Y": 1.41, "Ga": -1.99, "Al": -0.75}, "charges_of_unlike_sites_e": {"Y1": 1.35, "Y2": 1.35, "Y3": 1.54, "Al1": -0.58, "Al2": -1.16, "Al3": -0.52}, "mean_basin_volumes_Å3": {"Y": 18.4, "Ga": 29.4, "Al": 25.3}}, "structure": {"cell": {"a": 3.79, "b": 4.386, "c": 19.304}, "sites": [["Y", "2a", 0, 0, 0], ["Y", "2a", 0, 0, 0.3841], ["Y", "2b", 0, 0.5, 0.1902], ["Ga", "2b", 0, 0.5, 0.6255], ["Al", "2a", 0, 0, 0.5528], ["Al", "2a", 0, 0, 0.8302], ["Al", "2b", 0, 0.5, 0.7563]], "relaxed_in": "r²SCAN", "starting_structure": "a calculated one from the Alexandria database"}, "ground_state": {"method": "r²SCAN", "program": "our DFT code", "energy_above_hull_meV_per_atom": 57, "magnetic_order": "ferromagnetic", "kind_of_order_is_decided_in_this_method": false}, "notes_on_the_results": {"notes": ["The remaining notes are on the crystal's structure and ground state.", "The magnetic order is undecided, since the lowest states are too close to rank with confidence."]}, "run_times": {"this_property": ["Our DFT code, r²SCAN single point with Bader charges (7 atoms, 560 k-points, spin-polarised): 33 s on 16 vCPUs (AMD EPYC)."]}}